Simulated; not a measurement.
{"formula": "Ni3Cu4Zn", "space_group": "C2/m", "property": "Bader charges", "method": {"name": "r²SCAN, with Bader's analysis of the density", "program": "our DFT code", "known_error": "In our tests on over 100 crystals, our DFT code's and VASP's mean charges of an element differed by 0.01 e in the median, and by about 0.3 e at most, in perchlorates, where our DFT code's match a calculation with all the electrons."}, "notes": ["A Bader charge is not an oxidation state: in a salt it's usually smaller, and in an alloy it also counts how the atoms share the space.", "Our own script averages the atoms' charges, and gives any maximum of the density on a bond between two like atoms of a non-metal or metalloid to those atoms.", "Electrons between the atoms, as in an electride, count as an atom's unless the density has a maximum there."], "caution": "The crystal's structure or ground state is in some doubt; see the notes after the results.", "structure": {"cell": {"a": 16.433, "b": 2.524, "c": 4.33, "beta": 94.83}, "sites": [["Ni", "2a", 0, 0, 0], ["Ni", "4i", 0.377, 0, 0.125], ["Cu", "4i", 0.1266, 0, 0.3716], ["Cu", "4i", 0.2484, 0, 0.7528], ["Zn", "2d", 0, 0.5, 0.5]], "relaxed_in": "r²SCAN", "starting_structure": "a calculated one from the Alexandria database"}, "values": {"mean_charges_e": {"Ni": -0.1, "Cu": 0.01, "Zn": 0.27}, "mean_basin_volumes_Å3": {"Ni": 11.4, "Cu": 11.1, "Zn": 10.8}}, "ground_state": {"method": "r²SCAN", "program": "our DFT code", "energy_above_hull_meV_per_atom": 39, "magnetic_order": "antiferromagnetic", "kind_of_order_is_decided_in_this_method": false}, "notes_on_the_results": {"notes": ["The remaining notes are on the crystal's structure and ground state.", "The magnetic order is undecided, since the lowest states are too close to rank with confidence. Only some starts reach its moments, and DFT often gives such a metal moments that the real one lacks, so this one's may not be real."]}, "run_times": {"this_property": ["Our DFT code, r²SCAN single point with Bader charges (16 atoms, 640 k-points, spin-polarised): 2.7 min on 16 vCPUs (Intel Xeon)."]}}